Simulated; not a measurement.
{"formula": "LaPt4Ge12", "space_group": "Im-3", "property": "surface energy and work function", "of": {"face": "(1 1 0)", "terminations": ["2 Ge, with Pt2Ge2 at 0.89 Å beneath it as cut", "Ge, with 2 Ge at 0.33 Å beneath it as cut"]}, "method": {"name": "r²SCAN on a slab", "program": "dft", "known_error": "In our r²SCAN tests, work functions were 0.2 eV too low on average and up to 0.7 (37 faces of 16 crystals), and five elements' mean surface energies within 21% of measurement; compounds' are untested."}, "notes": ["The surface stress is rough: in our test on one face of a metal, it went from 0.8 to 1.9 N/m with the mesh and the thickness.", "The slab's two sides differ, so its energy and stress are their means, and any pair of numbers is in the order of the terminations.", "The slab is bare and stoichiometric. A learned potential (PET-OMat) chose its cut and starting positions, from which r²SCAN relaxed it, with its middle held. A reconstruction may have been missed, and no other thickness was tried.", "The values leave out spin–orbit coupling."], "structure": {"cell": {"a": 8.659}, "sites": [["La", "2a", 0, 0, 0], ["Pt", "8c", 0.25, 0.25, 0.25], ["Ge", "24g", 0, 0.1508, 0.3554]], "relaxed_in": "r²SCAN", "starting_structure": "a calculated one from the Materials Project", "slab": {"atoms": 34, "thickness_A": 12.2, "surface_cell": {"a": 7.5, "b": 7.5, "gamma": 109.5}}}, "values": {"mean_surface_energy_J_per_m2": 1.07, "work_function_eV": [4.62, 4.24], "mean_tensile_surface_stress_averaged_over_directions_N_per_m": -0.3, "outer_atoms_move_out_from_slab_middle_A": [{"Ge": -0.16}, {"Ge": -0.25}]}, "ground_state": {"method": "r²SCAN", "program": "dft", "energy_above_hull_meV_per_atom": 10, "magnetic_order": "none"}, "notes_on_the_results": {"notes": ["The cut breaks 7.5 Pt–Ge (2.50 Å), 5.7 La–Ge (3.34 Å) and 3.8 Ge–Ge (2.50 to 2.61 Å) bonds per nm², for the two new faces together.", "Another cut of this face gives 1.09 J/m², as the mean of its two sides."]}, "run_times": {"this_property": ["The learned potential PET-OMat, first guess at the structure, which DFT may not use (17 atoms): 8 s on 4 vCPUs (AMD EPYC).", "The learned potential PET-OMat, screening and relaxations of candidate slabs, 3 runs (at most 112 atoms): from 2.0 min (1 face) to 6.5 min (7 faces) on 16 vCPUs, summing to 13 min.", "r²SCAN relaxation in a fixed cell, 6 runs (cell with vacuum): from 40 s (34 atoms, 25 k-points, 5 steps) to 6.1 min (68 atoms, 15 k-points, 10 steps) on 16 vCPUs (AMD EPYC), summing to 18 min.", "r²SCAN single point, 10 runs: from 54 s (34 atoms, 64 k-points, cell with vacuum) to 3.1 min (68 atoms, 32 k-points, cell with vacuum) on 16 vCPUs (AMD EPYC), summing to 18 min.", "Together these used 13 vCPU-hours.", "These runs were for 6 cuts of its faces together."]}}